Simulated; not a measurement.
{"formula": "Rb6PbBr8", "space_group": "R-3", "property": "refractive index and optical absorption", "method": {"name": "r²SCAN+rVV10 by independent particles, moved to HSE06's gap, without excitons, local fields, phonons or spin–orbit coupling", "program": "dft", "known_error": "In our tests on 54 crystals with direct gaps over 1.2 eV, it missed the refractive index measured below the gap by 3% on average, while Abbe numbers were about a quarter too high, and absorption near the edge was often only half the measured."}, "notes": ["The onsets share the error of HSE06's gap. In our tests on ten halides of Tl or Pb, HSE06 without spin–orbit coupling missed the measured gap by 0.3 eV on average, either way.", "In our tests on five halides of Tl or Pb, HSE06's gap with the coupling was 0.4 to 1.0 eV narrower than the measured one.", "Coordinates of k are in the reciprocal axes of the conventional cell.", "The remaining notes are on the crystal's structure and ground state.", "Without spin–orbit coupling, the gap in r²SCAN+rVV10 of a halide of Tl or Pb is typically about 10% too narrow.", "With spin–orbit coupling a gap in r²SCAN+rVV10 is usually too narrow, so it needn't be nearer the real one than the gap without."], "caution": "Some of these results are doubtful; see the notes after them.", "structure": {"cell": {"a": 9.961, "c": 20.009}, "sites": [["Rb", "18f", 0.0154, 0.403, 0.9208], ["Pb", "3a", 0, 0, 0], ["Br", "6c", 0, 0, 0.3415], ["Br", "18f", 0.0084, 0.2547, 0.086]], "relaxed_in": "r²SCAN+rVV10", "starting_structure": "a calculated one from the Alexandria database"}, "values": {"refractive_index_at_long_wavelengths": 1.74, "electronic_permittivity": 3.03, "refractive_index_at_589_nm": 1.78, "birefringence_at_long_wavelengths": 0.003, "birefringence_at_589_nm": 0.004, "abbe_number": 25, "onset_of_direct_absorption_at_1_per_μm_eV": 4.99, "onset_above_band_gap_eV": 0.06, "onset_of_direct_absorption_at_10_per_μm_eV": 4.99, "direct_absorption_at_589_nm_per_μm": 0, "efficiency_of_an_ideal_solar_cell_0.5_μm_thick_by_direct_absorption_percent": 0.0}, "ground_state": {"method": "r²SCAN+rVV10", "program": "dft", "energy_above_hull_meV_per_atom": 22, "magnetic_order": "none"}, "notes_on_the_results": {"notes": ["Every transition is moved up by 0.52 eV, which makes the least direct gap 4.99 eV, as in HSE06. The band gap in HSE06 is 4.93 eV, and without phonons nothing is absorbed between the two.", "The transition across r²SCAN+rVV10's least direct gap, at a point near k = (0.35, 0.1, 0.37), is allowed: its Kane energy 2|p|²/m is 1.32 eV, as a mean over polarisations (2.0 across c and 0.05 along c).", "The polarisations' onsets lie close together: their spread, from where one reaches 1 per μm to where all do, is 0.02 eV.", "Up to 12 eV, the mean ε₂, smoothed by 0.1 eV, has peaks of 3.7 at 5.2 eV, 6.0 at 6.2 eV and 3.8 at 8.6 eV.", "Spin–orbit coupling, which is left out, narrows the least direct gap by 0.83 eV, and may move the onsets by as much."]}, "run_times": {"this_property": ["HSE06 single point with band energies (15 atoms, 16 k-points, bands at 3 k-points): 19 s on 16 vCPUs (AMD EPYC).", "r²SCAN+rVV10 single point with independent-particle optics (15 atoms, 50 k-points, 159 bands, k·p interpolation between the k-points): 35 s on 4 vCPUs (AMD EPYC).", "r²SCAN+rVV10 single point with independent-particle optics (15 atoms, 50 k-points, 1 k-point for the optics, 45 empty bands): 22 s on 4 vCPUs (AMD EPYC).", "Together these used 8.9 vCPU-minutes."]}}